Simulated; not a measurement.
{"formula": "RbOH·H2O", "space_group": "Cmc2_1", "property": "point defect", "of": {"defect": "N on O's site", "site": ["O", "4a", 0, 0.4666, 0.1015]}, "method": {"name": "r²SCAN supercell at one k-point, searched from several starting structures in PBEsol, corrected for its size, and set against HSE06's band edges", "program": "VASP 6.6.1, with our DFT code for the band edges and the permittivity, and pydefect 0.10.1 for the correction", "known_error": "Twenty-four acceptors' levels were 0.26 eV from measured ones on average, and mostly too deep; formation energies were 0.5 eV off for Schottky and Frenkel pairs, nearly all in halides, and a like calculation of neutral oxygen vacancies was 0.8 eV off."}, "notes": ["The remaining notes are on the crystal's structure and ground state.", "The gap in r²SCAN is typically 20 to 30% too narrow, by our tests."], "caution": "Some of these results are doubtful; see the notes after them.", "structure": {"cell": {"a": 4.225, "b": 10.909, "c": 5.973}, "sites": [["Rb", "4a", 0, 0.1526, 0], ["O", "4a", 0, 0.1592, 0.4905], ["O", "4a", 0, 0.4666, 0.1015], ["H", "4a", 0, 0.4892, 0.2582], ["H", "8b", 0.1914, 0.1088, 0.5355]], "relaxed_in": "r²SCAN", "starting_structure": "a calculated one from the Materials Project"}, "values": {"host_band_gap_eV": 6.14, "stable_charges": [1, 0, -1], "transition_levels": [{"charges": "+1/0", "above_valence_band_eV": 1.53, "below_conduction_band_eV": 4.61}, {"charges": "0/-1", "above_valence_band_eV": 2.25, "below_conduction_band_eV": 3.88}], "formation_energy_with_fermi_level_at_valence_band_top_eV": {"+1": 2.13, "0": 3.66, "-1": 5.91}, "formation_energy_with_fermi_level_in_mid_gap_eV": 2.84, "growth_for_these_energies": {"favours_the_defect": "most", "chemical_potentials_from_elements_at_0_K_eV": {"N": -1.03, "O": -2.11}, "in_equilibrium_with": ["H₂ gas at 1000 K and 1 bar", "N₂ gas at 1000 K and 1 bar", "solid RbOH from the Materials Project"]}, "unpaired_electrons": {"+1": 2, "0": 1, "-1": 0}, "capture_of_a_carrier": {"charge_before": 0, "captures": "electron", "zero_phonon_line_eV": 3.88, "relaxation_energy_eV": 2.62, "mean_phonon_energy_meV": 100, "huang_rhys_factor": 26.2, "classical_barrier_to_nonradiative_capture_eV": 0.15, "emission_peak_if_radiative_eV": 1.26, "emission_width_at_300_K_eV": 1.23}}, "ground_state": {"method": "r²SCAN", "program": "our DFT code", "energy_above_hull_meV_per_atom": 0, "magnetic_order": "none"}, "notes_on_the_results": {"notes": ["Charges from +1 to −1 were calculated, in a supercell of 72 atoms whose images lie 10.3 Å apart. There, at one mean-value k-point, away from Γ, VASP relaxed ten defect structures with PBEsol, and then, with r²SCAN, the best at each charge that the defect held. A relaxation stops, often at its first step in the second functional, once it is predicted to gain under 4 meV more in the first or 8 meV in the second, and that gain is counted. One that runs out of steps may have up to 50 meV left. The size correction (after Kumagai and Oba) uses a static permittivity of 5.1 to 8.0 by axis. Of two sites it is on the one that is lowest at a charge of −1, by 0.86 eV in PBEsol. Its other charges were started only there, and on another site its levels may differ.", "Aligned by the mean electrostatic potential, HSE06's valence-band top lies 0.79 eV below r²SCAN's, and its conduction-band bottom 0.28 eV above r²SCAN's, whose gap is 5.07 eV with the supercell's settings. Unless it is said below, a deep level stays put while those edges move, so its depth changes by that edge's shift.", "At a charge of −1, it has 3 H at 1.02 to 1.06 Å, where O had 1 H at 0.97 Å. At a charge of 0, with one unpaired electron and 90% of the atoms' spin on one N, it has 1 H at 1.03 Å, where O had 1 H at 0.97 Å. At a charge of +1, with two unpaired electrons and 88% of the atoms' spin on one N, it has 1 H at 1.07 Å, where O had 1 H at 0.97 Å, and lies 0.4 Å off the site.", "At a charge of 0 the defect can capture an electron from the conduction-band bottom, which frees 3.88 eV. The atoms then move, by 3.2 amu^½ Å in mass-weighted distance, and give 2.62 eV to phonons, so the emission peaks at 1.26 eV. Of that relaxation, 0.62 eV is the correction for the cell's size, mostly for the ions' polarisation beyond it. The motion and its forces are only those within the cell. By the forces that set off that motion, the phonons' mean energy is 100 meV, and so the Huang–Rhys factor is 26. That makes the band 1.21 eV wide at half its height in the cold, and 1.23 eV at 300 K. The two states' parabolas cross 0.15 eV up, which is the classical barrier to capture without light. Any error in HSE06's gap passes into these energies. Stiff modes rule the phonons' mean energy, so the Huang–Rhys factor is a lower bound. In our tests in GaN, this method's emission peaks were 0.15 to 0.9 eV too low.", "H₂, N₂ and O₂ are taken as no richer than at 1000 K and 1 bar, and all else is at 0 K. With the Fermi level less than 0.23 eV below the conduction-band bottom its energy is below zero, so it would form until it had pushed the Fermi level back.", "By this method, the last hole at a charge of +1 is bound hardly more deeply, if at all, than one that traps itself in the perfect crystal, which gains 1.61 eV with its self-interaction avoided. So it may belong or pass to the host, and that charge may not be stable. Each charge's spin was chosen at a k-point that splits degenerate levels, and in PBEsol unless another came close there, so a higher one may be the true one. Only the nearest neighbours are listed, so longer bonds may be left out. HSE06 often makes so wide a gap too narrow, by a few tenths of an eV or, in the widest, by over 2 eV, so levels may lie further from one edge or both than is given, and one just inside the true gap may be missed. The edges' error also passes into the formation energies of charged states, and of those with a shallow or localised carrier.", "Another form of this crystal is 1 meV per atom lower, so this one may be unstable to a distortion that this supercell can't hold."]}, "run_times": {"this_property": ["Our DFT code, r²SCAN single point (12 atoms, 80 k-points): 7 s on 4 vCPUs (Intel Xeon).", "Our DFT code, HSE06 single point with band energies (12 atoms, 48 k-points, bands at 1 k-point): 20 s on 16 vCPUs (Intel Xeon).", "Our DFT code, r²SCAN single point with band energies (12 atoms, 144 k-points, bands at 4 k-points): 13 s on 4 vCPUs (Intel Xeon).", "Our DFT code, r²SCAN DFPT Γ-point phonons, permittivity and Born charges with their ground state (12 atoms, 80 k-points, further k-points of its own for the field's response): 17 s on 16 vCPUs (AMD EPYC).", "pydefect, finite-size charge corrections, 11 runs: 2 to 3 s each on 4 vCPUs (AMD EPYC), summing to 31 s.", "Its runs, timed or not, include those on the perfect crystal, and any on an element, but not those behind its hull of competing phases."]}}